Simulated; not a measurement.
{"formula": "YInTeS", "space_group": "R3m", "property": "Bader charges", "method": {"name": "r²SCAN+rVV10, with Bader's analysis of the density", "program": "our DFT code", "known_error": "In our tests on over 100 crystals, our DFT code's and VASP's mean charges of an element differed by 0.01 e in the median, and by about 0.3 e at most, in perchlorates, where our DFT code's match a calculation with all the electrons."}, "notes": ["A Bader charge is not an oxidation state: in a salt it's usually smaller, and in an alloy it also counts how the atoms share the space.", "Our own script averages the atoms' charges, and gives any maximum of the density on a bond between two like atoms of a non-metal or metalloid to those atoms.", "The values leave out spin–orbit coupling.", "The remaining notes are on the crystal's structure and ground state.", "Without spin–orbit coupling, a narrow gap in r²SCAN+rVV10 of a compound of Sb, Te, Hg or Tl can be too wide as well as too narrow."], "structure": {"cell": {"a": 4.193, "c": 23.434}, "sites": [["Y", "3a", 0, 0, 0], ["In", "3a", 0, 0, 0.1602], ["Te", "3a", 0, 0, 0.5811], ["S", "3a", 0, 0, 0.3842]], "relaxed_in": "r²SCAN+rVV10", "starting_structure": "a calculated one from the Alexandria database"}, "values": {"mean_charges_e": {"Y": 1.94, "In": 0.56, "Te": -1.14, "S": -1.36}, "mean_basin_volumes_Å3": {"Y": 15.5, "In": 30.8, "Te": 39.8, "S": 32.9}}, "ground_state": {"method": "r²SCAN+rVV10", "program": "our DFT code", "energy_above_hull_meV_per_atom": 113, "magnetic_order": "none"}, "run_times": {"this_property": ["Our DFT code, r²SCAN+rVV10 single point with Bader charges (4 atoms, 392 k-points): 12 s on 4 vCPUs (AMD EPYC)."]}}